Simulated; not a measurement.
{"property": "capture of carriers at a defect's level", "host": "β-Si₃N₄", "formula": "Si3N4", "space_group": "P6_3/m", "defect": "Si on a site of N next to Ti on a site of Si", "symbol": "Si_N–Ti_Si", "level": "(+2/+1)", "lies_on": "site 1 of N's 2 kinds (3 Si at a mean 1.73 Å in the crystal)", "method": "Every value is calculated by DFT, and not measured, in our plane-wave PAW DFT code. Each is under its method's name: the screened hybrid HSE06; DD-r²SCAN, which is r²SCAN with a share of 1/ε∞ = 0.248 of unscreened exact exchange; the middle-range hybrid HISS; or plain r²SCAN, whose gap is too narrow. The cell has 168 sites, on r²SCAN's lattice, with one mean-value k-point and smooth cutoffs centred on 480 eV (HSE06 and HISS) and 510 eV (DD-r²SCAN and r²SCAN). Each charge's start came from a search of many sites, shapes and spins in r²SCAN and HSE06, on an earlier build. HSE06 relaxed those starts. To find two states that a downhill path joins, one charge's structure is then given the other charge and relaxed. Each method relaxed both states at those spins, and followed each along the line through the minima, with closed shells kept unpolarised. Lower electronic states were searched for at both minima's structures, and not at the other points. The points take a looser SCF tolerance than the default, which moved a test's energy by under 0.2 meV. Where the carrier leaves its orbital on the defect, the difference of the two curves is extended as a straight line. Levels have Kumagai and Oba's correction (Phys. Rev. B 89, 195205), and count from that method's own band edges. The ions beyond the cell are added, as a second vibration that a point charge displaces, to the relaxation energies, Huang–Rhys factors, light, barriers and cross-sections. Cross-sections follow Alkauskas, Yan and Van de Walle (Phys. Rev. B 90, 075202), on each method's anharmonic curves. All take HSE06's electron–phonon coupling with the bands within 26 meV of the edge, uncorrected for the cell's charge, and a point charge's Sommerfeld factor at HSE06's harmonic mean mass. That analysis is by our own code. There is no spin–orbit coupling, dispersion term, vibrational entropy or narrowing of the gap by vibrations.", "lab_check": {"result": "This kind missed most of the marks that were set before it was compared with measurements. Only its levels passed. The figures are HSE06's, mostly for Si, Ge and GaN, and no gate oxide or silicon nitride was checked.", "levels": "Passed in HSE06 and DD-r²SCAN, and missed in the other two. 55 of 57 were found, and missed by 0.13 eV on average (10% of the gap), and by up to 0.67. DD-r²SCAN's missed by 0.13, HISS's by 0.18 and r²SCAN's by 0.28. Differences within a host missed by 0.14 eV, which is 90% of their mean size, though those over 0.2 eV had the right sign in 93% of pairs. The only three in oxides (Ga₂O₃ and ZnO) were all about 0.4 eV too shallow (34 to 71% of their depth). HSE06's gaps of GaN and AlN are 8% too narrow, and the other hybrids' 5 to 16% too wide. Oxides' gaps may be further off.", "relaxation_energies": "Missed. 20 were too large by 0.17 eV on average (53% of the measured mean), as an offset and not a factor, and the other hybrids' were larger still. In GaN about 0.07 eV of that comes from how the measured ones are defined. Changes within a host were good to 28%, and those over 0.1 eV had the right sign in 96% of pairs. Ten phonon energies were 37% too low, largely as they leave out the ions beyond the cell.", "light": "Missed. All 16 energies were too low, by 0.45 eV on average (17%; DD-r²SCAN's missed by 12% and HISS's by 11%) and by up to 1.3 in ZnO, though changes over 0.2 eV within a host all had the right sign. Ten widths in GaN were within 11% on average, but their order was unreliable.", "cross_sections": "Missed badly. 30 of 44 got a value. The 16 that release under three times their relaxation energy were off by a median factor of 10, and by up to 10⁵. The other 14 were off by a median factor of about 6,000, and by up to 10¹⁰ or more, nearly all too low, as were all 7 at attractive centres.", "barriers": "Missed. The cross-sections' own had a value for only 11, which missed by 0.02 eV on average, or as much as their size. Of the 16 classical barriers on the curves, 8 were under 0.1 eV, and the rest were 0.12 to 2.3 eV. So a high barrier or a small cross-section here doesn't show that the real capture is slow."}, "known_error": "A random sample, of 69 levels of 25 defects, was repeated in HSE06 in a cell about twice as large, at one k-point. In gaps over 2 eV the levels moved by 0.3% of the gap on average, the relaxation energies by 1.5% of their mean and the barriers by 5% of theirs. In narrower gaps those were 1.3%, 7% and 27%, the last mostly in a few cases. Cross-sections typically moved under twofold, but at worst by over 10⁵ (in Ge). By the later, fuller set of those repeats, about one in nine distances between the minima, and one in seven Huang–Rhys factors, moved by 10% or more. Searching 26 crossings in all coordinates changed their barriers by about 20% of their mean, and lowered 5 by over 0.1 eV. In a small cell, VASP's HSE06 repeated 172 sums of the two relaxation energies to 0.3% of their mean in the wider gaps, and to 0.5% in the narrower. In one more it ended in another electronic state, and was 55% higher. A barrier that rests on an extended curve is rough. Searching 61 defects again, with three times the random moves, found a lower state at 7 of their 183 stable charges (4%).", "definitions": "Q is the mass-weighted distance along the straight line from the higher charge's minimum (x = 0) to the lower's (x = 1). A charge's relaxation energy is its energy at the other's structure above its own minimum. Its phonon energy is from the cell's curvature along Q about that minimum, and its Huang–Rhys factor counts the phonons in its relaxation. A barrier on the curves is the least classical energy at which the two states meet, with the carrier at its band's edge. Tunnelling or a crossing off the line can make a real activation energy far lower, and a repulsive centre's field adds to it. Marcus's is (released − λ)²/4λ, for the mean relaxation energy λ, where the two are within twofold. A capture is inverted if it releases more than the final charge's relaxation energy. Light's energies are vertical ones, between the level and that band's edge. They're given where they lie in the gap and both charges keep the carrier on the defect, and don't show that it glows. A width is at half height, for a Gaussian. It takes one vibration along the line for all those in the cell, and so is narrower than they would give wherever soft and stiff ones both take part. A cross-section is for direct capture by many phonons alone, into one final structure, and is the coefficient over √(3kT/m), with the density-of-states mass. It leaves out capture through excited or hydrogen-like states, other vibrations, Auger capture and light, so a real one can be far larger. The carrier is taken to be in its band, though many oxides trap holes by themselves. A host's atom between the sites, with an empty site beside it, has sometimes just swung aside by about 1 Å, with its bonds whole. A small v is a vacancy.", "notes_with_values_in_HSE06_unless_they_name_another_method": ["Some of these results are doubtful; see the notes after them."], "band_gap_eV": {"HSE06": 5.77, "DD-r²SCAN": 6.95, "HISS": 6.62, "r²SCAN": 4.99}, "level_above_valence_band_eV": {"HSE06": 0.64, "DD-r²SCAN": 1.14, "HISS": 1.02, "r²SCAN": 0.14}, "distance_between_the_minima_u½Å": {"HSE06": 1.9, "DD-r²SCAN": 1.92, "HISS": 2.16, "r²SCAN": 1.79}, "longest_move_of_an_atom_Å": {"HSE06": 0.21, "DD-r²SCAN": 0.22, "HISS": 0.24, "r²SCAN": 0.21}, "part_of_each_relaxation_energy_from_ions_beyond_the_cell_eV": 0.21, "states": [{"charge": 2, "net_spin_μB": 1, "structure_in_HSE06": "One Si lies 0.68 Å from a 3-fold site of N, with 2 N at 1.93 to 2.45 Å and 2 Si at 2.24 to 2.26 Å. One Ti lies between the sites, with 4 N at 1.84 to 2.32 Å. A 4-fold site of Si is empty, 1.55 Å from the Si and 1.13 Å from the Ti. Those two atoms are 2.64 Å apart.", "relaxation_energy_eV": {"HSE06": 0.83, "DD-r²SCAN": 0.88, "HISS": 0.92, "r²SCAN": 0.75}, "phonon_energy_meV": {"HSE06": 36, "DD-r²SCAN": 37, "HISS": 30, "r²SCAN": 38}, "Huang_Rhys_factor": {"HSE06": 19.0, "DD-r²SCAN": 20.0, "HISS": 25.0, "r²SCAN": 16.0}}, {"charge": 1, "net_spin_μB": 0, "structure_in_HSE06": "One Ti lies 0.91 Å from a 4-fold site of Si, with 4 N at 1.85 to 2.50 Å and 1 Si at 2.43 Å. Those two atoms are 2.43 Å apart.", "relaxation_energy_eV": {"HSE06": 0.99, "DD-r²SCAN": 1.05, "HISS": 1.19, "r²SCAN": 0.9}, "phonon_energy_meV": {"HSE06": 45, "DD-r²SCAN": 46, "HISS": 44, "r²SCAN": 45}, "Huang_Rhys_factor": {"HSE06": 19.0, "DD-r²SCAN": 20.0, "HISS": 24.0, "r²SCAN": 17.0}}], "electron_capture": {"reaction": "Si_N–Ti_Si(+2) + e⁻ → Si_N–Ti_Si(+1)", "centre": "attractive", "energy_released_eV": {"HSE06": 5.12, "DD-r²SCAN": 5.81, "HISS": 5.61, "r²SCAN": 4.85}, "barrier_rests_on_an_extended_curve_in": "HSE06, DD-r²SCAN and r²SCAN", "barrier_on_the_curves_eV": {"HISS": "not found, as too few points count"}, "Marcus's_barrier_eV": {"HSE06": "over 2.5", "DD-r²SCAN": "over 2.5", "HISS": "over 2.5", "r²SCAN": "over 2.5"}, "emitted_light_eV": {"HSE06": 4.13, "DD-r²SCAN": 4.76, "HISS": 4.42, "r²SCAN": 3.95}, "its_width_at_0_K_eV": {"HSE06": 0.59, "DD-r²SCAN": 0.61, "HISS": 0.65, "r²SCAN": 0.57}, "absorbed_light_that_frees_the_carrier_eV": {"DD-r²SCAN": 6.68, "HISS": 6.53}, "doubts_on_the_cross_section": "In HSE06 the capture releases over three times its relaxation energy, where one vibration gives far too little, and other routes usually take over. An attractive centre often captures much faster through its hydrogen-like states.", "direct_multiphonon_cross_section_at_300_K_cm²": {"HSE06": "under 1e-24", "DD-r²SCAN": "under 1e-24", "r²SCAN": "under 1e-24"}, "in_HSE06": {"coupling_eV_per_u½Å": 0.018, "coupling_taken_at": "Si_N–Ti_Si(+1)", "Sommerfeld_factor_at_300_K": 29.0}}, "hole_capture": {"reaction": "Si_N–Ti_Si(+1) + h⁺ → Si_N–Ti_Si(+2)", "centre": "repulsive", "energy_released_eV": {"HSE06": 0.64, "DD-r²SCAN": 1.14, "HISS": 1.02, "r²SCAN": 0.14}, "barrier_rests_on_an_extended_curve_in": "DD-r²SCAN and HISS", "barrier_on_the_curves_eV": {"HSE06": 0.01, "DD-r²SCAN": 0.02, "HISS": 0.0}, "Marcus's_barrier_eV": {"HSE06": 0.02, "DD-r²SCAN": 0.01, "HISS": 0.0, "r²SCAN": 0.14}, "emitted_light_eV": {"DD-r²SCAN": 0.27, "HISS": 0.09}, "absorbed_light_that_frees_the_carrier_eV": {"HSE06": 1.64, "DD-r²SCAN": 2.19, "HISS": 2.21, "r²SCAN": 1.04}, "doubts_on_the_cross_section": "The coupling along the line is very weak, as it is where symmetry forbids it, so other vibrations, or a band just past the edge, may carry the capture.", "direct_multiphonon_cross_section_at_300_K_cm²": {"HSE06": 8.3e-21, "DD-r²SCAN": 7.6e-21, "HISS": 1.5e-20, "r²SCAN": 6.7e-23}, "its_range_among_the_hybrids_in_decades": 0.3, "in_HSE06": {"coupling_eV_per_u½Å": 0.0028, "coupling_taken_at": "Si_N–Ti_Si(+2)", "Sommerfeld_factor_at_300_K": 0.00019, "coefficient_at_300_K_cm³_per_s": 9.6e-14, "cross_section_cm²": {"150 K": 6.7e-22, "450 K": 2.5e-20}, "its_activation_energy_near_300_K_eV": 0.08}}, "agreement_between_methods": {"the_level_lies": {"in the gap's lower half": "HSE06, DD-r²SCAN, HISS and r²SCAN"}, "the_lower_barrier_on_the_curves_is": {"the hole's": "HSE06, DD-r²SCAN and r²SCAN"}, "the_electron's_capture_is": {"inverted": "HSE06, DD-r²SCAN, HISS and r²SCAN"}, "the_hole's_capture_is": {"not inverted": "HSE06 and r²SCAN", "inverted": "DD-r²SCAN and HISS"}, "range_of_λ_among_the_hybrids_as_percent_of_its_mean": 15}, "atoms_in_HSE06": {"orbital_that_takes_the_carrier": "By Löwdin's projections at x = 0.5 and one k-point, which can make like atoms differ, it has 33% on Ti1 (mostly d), 30% on Si1 (mostly p) and 8% on N3 (mostly p), and 2% on the half of the atoms that is furthest from the defect.", "bonds_and_near_distances_that_change_most_Å_from_+2_to_+1": ["Si1–Ti1 2.636 → 2.426", "N5–Ti1 2.320 → 2.500", "N4–Si1 1.934 → 2.003", "N3–Si4 1.743 → 1.692", "Si3–Si1 2.261 → 2.217", "N3–Si5 1.705 → 1.675"], "columns": "atom | place at x = 0, in Å from the defect's middle | move to x = 1, in Å | moments at x = 0 and 1, in μB", "nearest_atoms": ["Si1 | 1.08 -0.77 0.41 | 0.00 -0.04 -0.07 | 0.21 0.00", "Ti1 | -1.00 0.71 -0.23 | 0.18 -0.11 0.05 | 0.39 0.00", "N1 | -0.13 1.12 -1.79 | 0.01 0.02 -0.03 | 0.02 0.00", "N2 | -1.65 -1.02 -0.19 | -0.07 0.02 -0.01 | 0.05 0.00", "N3 | -0.12 1.12 1.41 | -0.09 0.09 0.09 | 0.10 0.00", "N4 | 1.27 -0.98 2.33 | 0.00 0.01 0.00 | 0.00 0.00", "Si2 | 3.13 -0.08 -0.17 | -0.01 -0.03 0.00 | 0.02 0.00", "Si3 | 1.02 -2.96 -0.17 | 0.04 -0.01 0.00 | 0.03 0.00", "N5 | -1.13 3.03 -0.19 | 0.02 0.06 0.00 | 0.01 0.00", "Si4 | -0.23 2.86 1.34 | -0.03 0.04 0.01 | 0.02 0.00", "Si5 | -0.16 0.08 2.76 | 0.00 0.02 -0.01 | 0.01 0.00", "N6 | -1.12 3.24 2.75 | 0.00 0.08 0.03 | 0.01 0.00"]}, "curves_in_HSE06": {"columns": "x | Q in u½Å | the cell's energy in eV above its own minimum, of Si_N–Ti_Si(+2) | of Si_N–Ti_Si(+1). Brackets mark a point that the curve leaves out, as one charge's electrons are changing their state there or before it, and a dash one that wasn't obtained.", "points": ["-2.69 | -5.11 | 2.621 | –", "-2.42 | -4.59 | 1.978 | (5.793)", "-1.12 | -2.12 | 0.474 | 3.063", "-0.48 | -0.91 | 0.119 | 1.640", "0.00 | 0.00 | 0.000 | 0.788", "0.25 | 0.47 | 0.037 | 0.454", "0.50 | 0.95 | 0.152 | 0.206", "0.75 | 1.42 | 0.349 | 0.053", "1.00 | 1.90 | 0.629 | 0.000", "1.41 | 2.68 | (1.125) | 0.149", "1.82 | 3.45 | – | 0.612", "2.22 | 4.22 | – | 1.413", "2.63 | 5.00 | – | 2.613"]}, "host_crystal": {"primitive_cell_Å": ["0.0000 0.0000 -2.9061", "3.8027 -6.5865 0.0000", "-7.6055 0.0000 0.0000"], "supercell_matrix": [[0, 2, 1], [0, 1, -1], [-4, -1, 0]], "nearest_image_Å": 13.2, "means_over_directions_in_r²SCAN": {"optical_permittivity": 4.02, "static_permittivity": 7.75, "mean_longitudinal_optical_phonon_meV": 130}, "masses_of_one_band_and_valley_in_HSE06": {"electron": {"density_of_states": 0.71, "harmonic_mean": 0.47}, "hole": {"density_of_states": 1.0, "harmonic_mean": 0.96}}}, "notes_on_the_results": {"notes_with_values_in_HSE06_unless_they_name_another_method": ["The level between the two charges' lowest states, which needs a change of site, is at 1.72 eV from the valence band's edge.", "In Si_N–Ti_Si(+2), Ti has left its site.", "One carrier changes the net spin by only 1 μB, so no single capture joins the two charges' lowest states."]}, "run_times": ["HSE06 relaxation and search for lower electronic states in our DFT code, 4 runs (168 atoms): 27 to 40 s each on one H100.", "HSE06 in our DFT code: both charges' relaxations, the points of both curves, and the searches for lower electronic states (168 atoms): 139 s on one H100.", "HSE06 relaxation of the perfect supercell, and band edges in the primitive cell, in our DFT code (168 atoms): 27 s on one H200.", "HSE06 electron–phonon couplings with the band edges in our DFT code (168 atoms): 99 s on one H100.", "DD-r²SCAN in our DFT code: both charges' relaxations, the points of both curves, and the searches for lower electronic states (168 atoms): 203 s on one H100.", "DD-r²SCAN relaxation of the perfect supercell, and band edges in the primitive cell, in our DFT code (168 atoms): 17 s on one H200.", "HISS in our DFT code: both charges' relaxations, the points of both curves, and the searches for lower electronic states (168 atoms): 185 s on one H100.", "HISS relaxation of the perfect supercell, and band edges in the primitive cell, in our DFT code (168 atoms): 37 s on one H200.", "r²SCAN in our DFT code: both charges' relaxations, the points of both curves, and the searches for lower electronic states (168 atoms): 462 s on 32 vCPUs (Intel Xeon 6975P-C).", "r²SCAN relaxation of the perfect supercell, and band edges in the primitive cell, in our DFT code (168 atoms): 12 s on 32 vCPUs (AMD EPYC)."]}